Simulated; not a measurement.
{"material": "amorphous Zn₃₉In₃₇Hf₂₄ oxide", "family": "amorphous oxide semiconductors", "design": {"base": "In", "second": "Zn", "second_percent": 39, "third": "Hf", "third_percent": 24, "fourth": null, "fourth_percent": 0}, "nominal_atomic_percent": {"Hf": 9.9, "In": 15.26, "O": 58.76, "Zn": 16.08}, "method": "One cell of this glass, which learned potentials quenched from the melt and DFT then relaxed. One cell's values scatter about the glass's. Springs kept the hot anions from pairing. So fast a quench leaves more disorder than a real glass has, and the composition may really crystallise or unmix. VASP then calculated the cells in r²SCAN+rVV10 at one k-point, without spin. A cell counts as relaxed if no force is over 0.15 eV/Å. A learned potential proposes how the ions follow a strain or a field, and directions in which it slides are pinned. That can leave one cell's modulus a fifth too high. The moduli are Voigt's averages, an upper bound. Neighbours are counted within 1.32 times the cation's usual distance to its three nearest anions, and their means are over the cations. The mean bond length averages each kind of bond's median. The formation energy is from the elements' crystals and molecules, whose runs had their own cutoff and k-meshes, with no correction. The electrons' responses are plain r²SCAN's. The spectrum is of independent electrons on a finer mesh, with the empty bands raised by HSE06's shift. Tauc's line is fitted where α is 30,000 to 200,000 per cm, and no gap is given where it ends well below the cells' lowest transitions. The index is at 633 nm, from ε∞ in a finite field, with that spectrum's dispersion.", "check_against_measurements": {"summary": "Against measurements on dense films and bulk glasses of oxides and oxynitrides, this method's mean error, and its root-mean-square error in a change, were: density 1% low and 5% (45 cases); Young's modulus 18% low and 21% (29 cases); index 1% high and 3% (34 cases); dielectric constant κ 3% low and 37% (76 cases); Tauc gap 13% low and 23% (31 cases, and 1 with no value). Over amorphous materials of all sorts, they were 1% high and 2% for 50 bond lengths, and 1% high and 13% for 53 coordination numbers. No formation energy or thermal conductivity was compared.", "properties": {"density": {"bar": "met", "least_change_taken_as_resolved": "12%"}, "Young's modulus": {"bar": "missed, with an error in a change of 21% (23% among films), against a bar of 11% and 64% for predicting no change", "least_change_taken_as_resolved": "26%"}, "refractive index": {"bar": "missed, with an error in a change of 4.1% among films, against a bar of 3.5% and 19% for predicting no change", "least_change_taken_as_resolved": "7%"}, "dielectric constant κ": {"bar": "missed, with an error in a change of 37% (45% among films), against a bar of 15% and 90% for predicting no change", "least_change_taken_as_resolved": "57%"}, "mean bond length": {"bar": "missed, with an error in a change of 2.7% among films, against a bar of 2% and 22% for predicting no change", "least_change_taken_as_resolved": "4%"}, "mean coordination number": {"bar": "missed, with an error in a change of 13% (15% among films), against a bar of 10% and 69% for predicting no change", "least_change_taken_as_resolved": "17%"}}}, "atoms_in_the_cell": {"Hf": 10, "In": 16, "O": 61, "Zn": 17}, "density_g_per_cm3": 7.284, "youngs_modulus_gpa": 120.542, "mean_coordination": 5.279, "mean_bond_length_angstrom": 2.095, "formation_energy_ev_per_atom": -2.238, "bulk_modulus_gpa": 121.399, "shear_modulus_gpa": 45.163, "failures": [], "structure_from_the_learned_potential": {"cubic_cell_side_angstrom": 10.96, "positions_angstrom": {"Hf": [[6.219, 9.812, 1.765], [0.304, 3.387, 10.665], [10.771, 8.743, 0.16], [10.21, 6.307, 5.399], [8.445, 7.174, 2.761], [2.691, 7.415, 4.755], [2.498, 0.425, 0.571], [7.262, 6.959, 7.518], [9.127, 1.307, 9.264], [9.948, 1.023, 4.863]], "In": [[1.095, 1.207, 7.86], [2.356, 9.225, 8.673], [2.477, 6.011, 10.512], [4.711, 2.23, 3.375], [3.633, 10.245, 3.474], [10.357, 9.269, 7.359], [7.653, 4.291, 4.804], [4.983, 8.593, 10.192], [5.42, 0.753, 9.249], [1.777, 3.759, 5.439], [9.673, 0.863, 1.438], [7.355, 1.505, 6.621], [4.413, 3.362, 0.182], [5.052, 5.973, 2.259], [4.719, 9.543, 6.443], [9.26, 5.825, 10.706]], "O": [[0.771, 6.64, 4.13], [4.406, 9.929, 8.599], [9.946, 0.456, 7.607], [10.902, 5.199, 9.561], [5.729, 5.295, 7.013], [8.977, 2.689, 5.756], [3.986, 9.805, 1.384], [5.738, 7.718, 1.063], [1.081, 6.983, 0.811], [10.439, 10.022, 5.293], [3.2, 8.058, 6.853], [1.316, 9.815, 1.07], [9.131, 2.19, 3.165], [6.445, 9.961, 10.693], [0.174, 7.388, 6.78], [4.366, 1.259, 0.056], [8.976, 7.896, 10.759], [10.894, 0.382, 3.096], [4.361, 8.523, 4.445], [2.354, 3.812, 10.523], [1.007, 3.822, 3.422], [8.933, 7.709, 4.756], [9.157, 5.337, 3.731], [3.015, 5.597, 5.559], [3.503, 0.061, 5.456], [7.638, 5.609, 9.315], [4.545, 5.507, 0.118], [9.405, 2.414, 0.012], [5.073, 3.118, 9.131], [9.719, 10.595, 10.564], [10.608, 4.673, 1.165], [7.781, 5.888, 1.305], [8.461, 5.524, 6.487], [0.429, 8.56, 9.249], [5.456, 0.925, 7.101], [0.958, 1.791, 0.87], [0.164, 4.671, 6.462], [7.125, 8.628, 3.103], [2.052, 0.329, 9.604], [8.551, 8.402, 8.07], [7.448, 0.354, 8.77], [9.982, 8.284, 2.177], [3.11, 6.734, 2.72], [6.492, 2.547, 4.663], [7.783, 0.115, 1.855], [4.982, 3.768, 2.087], [0.824, 1.65, 5.472], [7.997, 0.125, 5.122], [6.457, 8.41, 6.344], [10.821, 2.609, 8.809], [1.362, 10.216, 7.198], [2.965, 1.18, 2.617], [5.679, 7.231, 8.814], [2.519, 2.646, 7.3], [1.81, 9.194, 3.987], [6.118, 5.59, 4.032], [5.534, 0.266, 3.171], [3.794, 3.153, 4.971], [8.058, 2.862, 8.24], [2.661, 5.636, 8.455], [3.034, 8.036, 10.3]], "Zn": [[6.586, 4.155, 8.456], [3.267, 3.79, 8.583], [1.531, 10.632, 5.349], [7.628, 9.161, 4.993], [9.998, 3.847, 2.793], [4.18, 6.509, 7.574], [3.957, 1.751, 6.308], [0.759, 5.984, 7.972], [1.097, 5.756, 2.43], [9.618, 3.756, 7.326], [6.409, 6.247, 10.727], [8.083, 9.414, 9.714], [2.628, 8.266, 1.426], [4.806, 4.863, 5.306], [10.884, 9.254, 3.524], [7.377, 1.141, 3.487], [1.234, 1.963, 2.919]]}}, "structure_relaxed_by_dft": {"cubic_cell_side_angstrom": 10.918, "positions_angstrom": {"Hf": [[6.219, 9.789, 1.748], [0.322, 3.371, 10.595], [10.684, 8.688, 0.124], [10.167, 6.268, 5.372], [8.317, 7.125, 2.803], [2.424, 7.44, 5.009], [2.5, 0.409, 0.587], [7.253, 6.904, 7.488], [9.109, 1.28, 9.195], [9.891, 1.051, 4.862]], "In": [[1.113, 1.212, 7.798], [2.336, 9.207, 8.678], [2.446, 5.979, 10.508], [4.649, 2.19, 3.385], [3.648, 10.102, 3.467], [10.388, 9.226, 7.243], [7.618, 4.244, 4.788], [4.938, 8.539, 10.225], [5.425, 0.72, 9.252], [1.772, 3.749, 5.418], [9.647, 0.892, 1.406], [7.307, 1.477, 6.609], [4.426, 3.353, 0.22], [4.957, 5.984, 2.282], [4.673, 9.519, 6.468], [9.283, 5.809, 10.657]], "O": [[0.703, 6.593, 4.051], [4.385, 9.881, 8.628], [9.929, 0.47, 7.515], [10.914, 5.191, 9.474], [5.718, 5.291, 6.984], [8.936, 2.702, 5.752], [3.978, 9.742, 1.364], [5.788, 7.688, 1.111], [0.939, 6.964, 0.731], [10.407, 9.998, 5.236], [3.178, 8.022, 6.971], [1.27, 9.776, 1.046], [9.073, 2.215, 3.173], [6.423, 9.931, 10.634], [0.514, 7.418, 6.513], [4.366, 1.248, 0.098], [8.901, 7.873, 10.615], [10.821, 0.408, 3.081], [4.185, 8.391, 4.563], [2.371, 3.786, 10.516], [1.018, 3.807, 3.407], [8.879, 7.676, 4.795], [9.126, 5.318, 3.736], [2.96, 5.594, 5.531], [3.517, 0.079, 5.395], [7.661, 5.559, 9.264], [4.55, 5.495, 0.128], [9.366, 2.423, 10.893], [5.079, 3.074, 9.129], [9.694, 10.572, 10.489], [10.602, 4.636, 1.136], [7.819, 5.843, 1.293], [8.446, 5.474, 6.477], [0.398, 8.503, 9.144], [5.412, 0.887, 7.101], [0.953, 1.777, 0.858], [0.17, 4.684, 6.453], [7.053, 8.636, 3.161], [2.044, 0.346, 9.567], [8.622, 8.303, 7.918], [7.448, 0.283, 8.672], [9.819, 8.257, 2.135], [2.997, 6.668, 2.619], [6.442, 2.513, 4.67], [7.771, 0.138, 1.831], [4.936, 3.765, 2.139], [0.83, 1.67, 5.439], [7.967, 0.134, 5.113], [6.402, 8.379, 6.371], [10.783, 2.599, 8.747], [1.424, 10.195, 7.126], [2.937, 1.12, 2.619], [5.73, 7.214, 8.854], [2.521, 2.658, 7.271], [1.759, 9.161, 3.907], [6.157, 5.625, 3.997], [5.502, 0.243, 3.154], [3.791, 3.184, 4.96], [8.006, 2.815, 8.22], [2.704, 5.609, 8.457], [2.989, 7.994, 10.308]], "Zn": [[6.563, 4.128, 8.445], [3.283, 3.762, 8.575], [1.535, 10.638, 5.261], [7.595, 9.141, 5.036], [9.98, 3.848, 2.775], [4.228, 6.502, 7.638], [3.963, 1.768, 6.287], [0.846, 6.008, 7.896], [1.138, 5.708, 2.39], [9.584, 3.761, 7.342], [6.441, 6.212, 10.709], [8.032, 9.36, 9.566], [2.512, 8.226, 1.466], [4.773, 4.939, 5.257], [10.794, 9.252, 3.431], [7.334, 1.146, 3.465], [1.231, 1.957, 2.9]]}}, "run_times": ["melt and quench on the learned potential PET-MAD-S 1.6 (with VASP's single points, to correct its pressure), 6 runs (97 to 104 atoms): 3,866 to 5,641 s each on 16 vCPUs (AMD EPYC, Intel Xeon).", "r²SCAN+rVV10 relaxation in VASP, 6 runs (97 to 104 atoms): 1,414 to 20,441 s each on 16 vCPUs (AMD EPYC, Intel Xeon).", "r²SCAN response to a field in VASP, 4 runs (97 to 104 atoms): 1,403 to 2,398 s each on 16 vCPUs (AMD EPYC, Intel Xeon).", "r²SCAN+rVV10 force constants in VASP, 4 runs (97 to 104 atoms): 2,008 to 2,559 s each on 16 vCPUs (AMD EPYC, Intel Xeon).", "r²SCAN+rVV10 elastic constants in VASP, 6 runs (97 to 104 atoms): 2,818 to 4,601 s each on 16 vCPUs (AMD EPYC, Intel Xeon).", "HSE06 levels in VASP, 4 runs (97 to 104 atoms): 348 to 501 s each on 16 vCPUs (AMD EPYC, Intel Xeon).", "r²SCAN optical spectrum in VASP, 4 runs (97 to 104 atoms): 1,339 to 1,953 s each on 16 vCPUs (AMD EPYC, Intel Xeon)."]}